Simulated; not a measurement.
{"formula": "Sr2YFeO5", "space_group": "Cmc2_1", "property": "magnetic ordering temperature, exchange couplings and magnons", "method": {"name": "r²SCAN linear response, with a classical Monte Carlo", "program": "The DFT code and UppASD 6.0.2"}, "notes": ["The spins are turned slightly, with all the electrons free to relax, and the energy is mapped on E = −Σ J e·e over pairs of unit vectors, so a positive J favours parallel spins.", "The response leaves out the U with which the crystal was relaxed.", "The Curie–Weiss temperature is much rougher than an ordering temperature, and can have the wrong sign where couplings compete.", "A coupling's neighbours are the number of such pairs that an atom of its first site has, on average.", "With the same couplings, quantum spins S would have mean-field and Curie–Weiss temperatures (S + 1)/S times as large as these classical ones.", "An element's sites are numbered as they come in the structure.", "The remaining notes are on the crystal's structure and ground state.", "In our tests on oxides, the gap in r²SCAN with a U missed measured ones by 0.5 eV on average, and was about as often too wide as too narrow.", "r²SCAN+U can choose the wrong magnetic order, or give one to a crystal that really has none."], "caution": "Some of these results are doubtful; see the notes after them.", "structure": {"cell": {"a": 3.4, "b": 14.204, "c": 10.716}, "sites": [["Sr", "4a", 0, 0.1167, 0], ["Sr", "4a", 0, 0.1332, 0.4207], ["Y", "4a", 0, 0.2146, 0.7026], ["Fe", "4a", 0, 0.4947, 0.2358], ["O", "4a", 0, 0.0491, 0.6752], ["O", "4a", 0, 0.2881, 0.0621], ["O", "4a", 0, 0.3, 0.3394], ["O", "4a", 0, 0.3741, 0.6964], ["O", "4a", 0, 0.4979, 0.9098]], "relaxed_in": "r²SCAN+U (U = 2.5 eV on Fe)", "starting_structure": "a calculated one from the Alexandria database"}, "values": {"neel_temperature_K": null, "mean_field_temperature_K": 461, "curie_weiss_temperature_K": -465, "model_keeps_the_order": true, "magnon_bandwidth_meV": 50, "fastest_magnon_speed_km_per_s": 26, "mean_spins_with_what_they_induce_μB": {"Fe": 4.88}, "chief_couplings": [{"pair": "Fe–Fe", "distance_Å": 3.4, "neighbours": 2, "spins": "opposed", "J_meV": -58.5}, {"pair": "Fe–Fe", "distance_Å": 5.36, "neighbours": 2, "spins": "parallel", "J_meV": -0.7}, {"pair": "Fe–Fe", "distance_Å": 6.35, "neighbours": 4, "spins": "opposed", "J_meV": -0.6}, {"pair": "Fe–Fe", "distance_Å": 7.3, "neighbours": 4, "spins": "half opposed", "J_meV": -0.1}]}, "ground_state": {"method": "r²SCAN+U", "program": "dft", "energy_above_hull_meV_per_atom": 47, "magnetic_order": "antiferromagnetic"}, "notes_on_the_results": {"notes": ["In this calculation it is an insulator. The moments on O4 (0.22 μB) and O5 (0.27 μB) count as induced, and not as spins. Induced moments are by Hirshfeld's partitioning.", "All of one atom's couplings add up to: Fe +119 meV. In such a sum each counts as positive where it favours this order. The model fades them out between 7 and 14 Å, and each sum is of the faded ones, though the chief couplings are given whole. In the model, parallel spins lie 120 meV per spin above this order, with the structure held.", "In the model this order is stable against every small turn, so no spiral, canting or other order lies lower.", "In a classical Monte Carlo (UppASD) it orders at 46 K, against 461 K in mean field. Its couplings of over a twentieth of the strongest join the spins only into chains. The Monte Carlo's figure then rests on what little holds the order together, and on the shape of the sample that was simulated, so it isn't given as a value. Whether and where the real crystal orders would also depend on quantum fluctuations and on the anisotropy, which is left out.", "The magnons are from linear spin-wave theory without anisotropy. The long waves' speed in the slowest direction couldn't be settled.", "The response is on a k-mesh of 40 points, with a smearing of 0.05 eV.", "For Cr, Mn, Fe and Ni, r²SCAN's couplings are usually too strong (judging by Alaei et al., arXiv:2504.15764). Classical spins order too low, which partly hides that in the temperature."]}, "run_times": {"this_property": ["r²SCAN single point (36 atoms, 36 k-points, spin-polarised, light settings): 16 s on 16 vCPUs (AMD EPYC).", "r²SCAN single point with exchange couplings (36 atoms, 40 k-points, spin-polarised): 8.6 min on 16 vCPUs (Intel Xeon).", "UppASD, classical Heisenberg Monte Carlo temperature scan with the model's ground state and spin waves (4 spins and 176 couplings per cell, supercells of some thousands of spins): 2.7 min on 2 vCPUs (AMD EPYC).", "Together these used 2.5 vCPU-hours."]}}